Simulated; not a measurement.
{"property": "binding energies and charge levels of a defect pair", "host": "zinc-blende GaAs", "formula": "GaAs", "space_group": "F-43m", "defect": "C on a site of As next to Cu on a site of Ga", "symbol": "C_As–Cu_Ga", "method": "The defects' values and the gaps are calculated by DFT, and not measured. The main ones are the hybrid HSE06's, with r²SCAN's beside them where those were obtained. The program is the DFT code (and for some runs version 0.2.0), a plane-wave PAW code, at 420 eV, with one mean-value k-point in each supercell. In every functional the cell is held at r²SCAN's lattice, and the host's sites and the distances between them are r²SCAN's. At each charge r²SCAN relaxed many starts in the small cell (sites, bonds made or broken, spins and random moves), and the best of those in the main cell. HSE06 then relaxed the best few at the charges that might be stable, with further starts where a carrier might settle on one atom. In the main cell the lowest states' energies add r²SCAN's change from that k-point to a 2×2×2 mesh. Charged cells have Kumagai and Oba's correction (Phys. Rev. B 89, 195205), by our own code, with the static permittivity. Band edges are the perfect crystal's in the same functional, a hybrid's from a coarse mesh plus r²SCAN's change to a fine one, and they aren't shifted to the measured gap. As a check of the size, r²SCAN's lowest structures were relaxed again in the large cell. There is no spin–orbit coupling, dispersion term or vibrational energy. Each run's spin is collinear and fixed. Open shells with no net spin were tried only on dangling bonds in a covalent crystal, or where some moments had turned over by themselves. Holes on separate anions were mostly tried only with parallel spins, so their net spin is undecided.", "known_error": "Against 60 measured levels of pairs, most of them in Si and none a deep one in an oxide, this method's HSE06 missed by 0.09 eV on average and by at most 0.42, so close levels or spins may be in the wrong order, and 14 of the 60 came out metastable or at or beyond a band's edge. Against 18 measured binding energies HSE06 missed by 0.21 eV on average and by at most 0.74, nearly always binding too strongly. Other functionals' values weren't checked against measurements. Levels in wide-gap oxides and nitrides are probably less sure, since they move with the share of exact exchange. The large cell moved about 95% of r²SCAN's levels and bindings by 0.09 eV or less, though it tends to move a layered host's further. Searching 61 defects again, with three times the random moves, found a lower state in HSE06 for 5 of them, by 0.2 to 0.5 eV, and at 7 of 183 stable charges.", "definitions": "The two parts are nearest neighbours of their kinds of site, and an interstitial lies beside its partner or on an atom beside it. A binding energy is the separate parts' energy less the pair's, so it's positive where they attract. At a fixed charge the parts share it in the cheapest way that their counted states allow, which may leave a hole (h⁺) or an electron (e⁻) to the crystal. At a given Fermi level each has its own stable charge, and electrons come and go at that level. A neutral defect is the lowest of its neutral state and its charged ones with their carriers given to the crystal, at the band's edge or self-trapped. Each charge has the lowest sites, shape and spin that were found for it, so a level may join states on unlike sites. Levels are thermodynamic. Stable charges, structures and unlabelled values are HSE06's. A level at or just beyond an edge is of a localised state, and may lie inside the real gap, above all where HSE06's is too narrow. Another functional's values are for the same charges, from its own valence band, and may lie outside its own gap. They're left out where no such state was obtained in it, or its lowest isn't counted. A state isn't counted if a carrier has over 30% of its weight spread on the far half of the atoms, so shallow, hydrogen-like levels are missing, and such a donor or acceptor shows as charged across the gap. Nor is one in which the host breaks down at an extreme charge, by joining its anions with more holes than the parts bring or by further atoms leaving their sites, though most that have a milder charge's shape do count, as do most pairs with v_O at +2. Such states weren't searched in full. A state's energy is its cell's less the perfect cell's, with its electrons exchanged at the valence band's top and no reservoir for its atoms. Its nearest atoms are in Å from its middle. An atom's moment is the spin in its share of the cell, which can be a neighbour's dangling bond's. A small v is a vacancy.", "notes_with_values_in_HSE06_unless_they_name_another_method": ["Some of these results are doubtful; see the notes after them."], "band_gap_eV": {"HSE06": 1.35, "r2SCAN": 0.96}, "binding_energies": {"at_fixed_charge": [{"reaction": "C_As(-1) + Cu_Ga(0) + h⁺ → C_As–Cu_Ga(0)", "binding_eV": {"HSE06": -0.26}}, {"reaction": "C_As(-1) + Cu_Ga(0) → C_As–Cu_Ga(-1)", "binding_eV": {"HSE06": -0.38, "r2SCAN": -0.38, "r2SCAN_in_the_large_cell": -0.35}}, {"reaction": "C_As(-1) + Cu_Ga(-1) → C_As–Cu_Ga(-2)", "binding_eV": {"HSE06": -0.55, "r2SCAN": -0.55, "r2SCAN_in_the_large_cell": -0.55}}, {"reaction": "C_As(-1) + Cu_Ga(-2) → C_As–Cu_Ga(-3)", "binding_eV": {"HSE06": -0.87, "r2SCAN": -0.82, "r2SCAN_in_the_large_cell": -0.82}}], "by_fermi_level_in_HSE06": [{"fermi_level": "the valence band's top", "reaction": "C_As(-1) + Cu_Ga(0) → C_As–Cu_Ga(0) + e⁻", "binding_eV": {"HSE06": -0.26}}, {"fermi_level": "mid-gap", "reaction": "C_As(-1) + Cu_Ga(-2) → C_As–Cu_Ga(-2) + e⁻", "binding_eV": {"HSE06": -0.73}}, {"fermi_level": "the conduction band's bottom", "reaction": "C_As(-1) + Cu_Ga(-2) → C_As–Cu_Ga(-3)", "binding_eV": {"HSE06": -0.87}}], "between_neutral_defects_in_HSE06": {"binding_eV": {"HSE06": -0.26}, "with_their_carriers_in_the_crystal": ["C_As(-1)"]}, "further_apart_in_r2SCAN": {"charge": -3, "about": "Some pairings beyond nearest neighbours, on the nearest pair's kinds of site, each relaxed once at its spin, with no search. A negative energy means that it's bound more strongly.", "pairings": [{"sites_apart_Å": 4.7, "energy_above_the_nearest_pair_eV": {"r2SCAN": -0.33}}]}}, "stable_charges_in_HSE06": [0, -1, -2, -3], "charge_transition_levels": [{"transition": "(0/-1)", "above_valence_band_eV": {"HSE06": 0.12}, "below_conduction_band_in_HSE06_eV": 1.23}, {"transition": "(-1/-2)", "above_valence_band_eV": {"HSE06": 0.35, "r2SCAN": 0.34, "r2SCAN_in_the_large_cell": 0.35}, "below_conduction_band_in_HSE06_eV": 1.0}, {"transition": "(-2/-3)", "above_valence_band_eV": {"HSE06": 0.81, "r2SCAN": 0.69, "r2SCAN_in_the_large_cell": 0.69}, "below_conduction_band_in_HSE06_eV": 0.54}], "parts_alone": {"C_As": {"stable_charges_in_HSE06": [-1], "charge_transition_levels": []}, "Cu_Ga": {"stable_charges_in_HSE06": [0, -1, -2], "charge_transition_levels": [{"transition": "(0/-1)", "above_valence_band_eV": {"HSE06": 0.18, "r2SCAN": 0.16, "r2SCAN_in_the_large_cell": 0.14}, "below_conduction_band_in_HSE06_eV": 1.17}, {"transition": "(-1/-2)", "above_valence_band_eV": {"HSE06": 0.49, "r2SCAN": 0.42, "r2SCAN_in_the_large_cell": 0.42}, "below_conduction_band_in_HSE06_eV": 0.86}]}}, "states": [{"method": "HSE06", "charge": 0, "stable_for_fermi_levels_eV": [0.0, 0.12], "net_spin_μB": 3, "structure": "One C lies on a 4-fold site of As, with 3 Ga at 2.01 to 2.02 Å and 1 Cu at 2.04 Å. One Cu lies 0.51 Å from a 4-fold site of Ga, with 1 C at 2.04 Å and 3 As at 2.50 to 2.51 Å. Those two atoms are 2.04 Å apart. Its largest moments, in μB, are 0.41 on Cu, 0.32 on As, 0.29 on C, 0.26 on As and 0.25 on As.", "energy_eV": {"HSE06": 1771.399}, "of_which_Kumagai_Oba_correction_eV": 0, "nearest_atoms": ["C -0.61 -0.58 0.58", "Cu 0.61 0.58 -0.58", "Ga -1.73 -1.72 -0.65", "Ga -1.73 0.65 1.71", "Ga 0.64 -1.71 1.71", "As 2.20 2.22 0.45", "As 2.20 -0.45 -2.22", "As -0.45 2.19 -2.19"]}, {"method": "HSE06, with r²SCAN's change to the finer mesh in its energy", "charge": -1, "stable_for_fermi_levels_eV": [0.12, 0.35], "net_spin_μB": 2, "structure": "One C lies on a 4-fold site of As, with 3 Ga at 1.99 to 2.03 Å and 1 Cu at 2.01 Å. One Cu lies 0.55 Å from a 4-fold site of Ga, with 1 C at 2.01 Å and 3 As at 2.44 to 2.55 Å. Those two atoms are 2.01 Å apart. Its largest moments, in μB, are 0.35 on Cu, 0.25 on As, 0.25 on As and 0.24 on C.", "energy_eV": {"HSE06": 1771.515}, "of_which_Kumagai_Oba_correction_eV": 0.148, "nearest_atoms": ["C -0.51 -0.61 0.61", "Cu 0.51 0.61 -0.61", "Ga 0.67 -1.75 1.75", "Ga -1.66 -1.71 -0.64", "Ga -1.66 0.64 1.71", "As -0.41 2.21 -2.21", "As 2.21 -0.47 -2.17", "As 2.21 2.17 0.47"], "next_state_found": {"method": "HSE06, with r²SCAN's change to the finer mesh in its energy", "higher_by_eV": {"HSE06": 0.07}, "net_spin_μB": 0, "structure": "One C lies on a 4-fold site of As, with 1 Cu at 1.99 Å and 3 Ga at 1.99 to 2.04 Å. One Cu lies 0.58 Å from a 4-fold site of Ga, with 1 C at 1.99 Å and 3 As at 2.41 to 2.56 Å. Those two atoms are 1.99 Å apart."}}, {"method": "HSE06, with r²SCAN's change to the finer mesh in its energy", "charge": -2, "stable_for_fermi_levels_eV": [0.35, 0.81], "net_spin_μB": 1, "structure": "One C lies on a 4-fold site of As, with 3 Ga at 1.99 to 2.02 Å and 1 Cu at 2.01 Å. One Cu lies 0.56 Å from a 4-fold site of Ga, with 1 C at 2.01 Å and 3 As at 2.43 to 2.55 Å. Those two atoms are 2.01 Å apart. Its largest moments, in μB, are 0.32 on Cu, 0.16 on As and 0.11 on C.", "energy_eV": {"HSE06": 1771.869}, "of_which_Kumagai_Oba_correction_eV": 0.442, "nearest_atoms": ["C -0.61 -0.50 0.62", "Cu 0.61 0.50 -0.62", "Ga -1.76 0.68 1.73", "Ga 0.60 -1.65 1.72", "Ga -1.72 -1.62 -0.64", "As 2.21 -0.39 -2.22", "As 2.15 2.17 0.46", "As -0.47 2.20 -2.19"]}, {"method": "HSE06, with r²SCAN's change to the finer mesh in its energy", "charge": -3, "stable_for_fermi_levels_eV": [0.81, 1.35], "net_spin_μB": 0, "structure": "One Cu lies 0.56 Å from a 4-fold site of Ga, with 1 C at 2.02 Å, 3 As at 2.49 Å and 3 Ga at 3.19 Å. One C lies on a 4-fold site of As, with 3 Ga at 1.97 Å and 1 Cu at 2.02 Å. Those two atoms are 2.02 Å apart.", "energy_eV": {"HSE06": 1772.679}, "of_which_Kumagai_Oba_correction_eV": 0.91, "nearest_atoms": ["Cu 0.58 -0.58 0.58", "C -0.58 0.58 -0.58", "Ga -1.67 1.67 0.65", "Ga 0.65 1.67 -1.67", "Ga -1.67 -0.65 -1.67", "As 2.19 0.42 2.19", "As 2.19 -2.19 -0.42", "As -0.42 -2.19 2.19"]}], "search": {"charges_tried": [-5, -4, -3, -2, -1, 0, 1, 2, 3], "r2SCAN_relaxations_in_the_small_cell": 399, "r2SCAN_relaxations_in_the_main_cell": 20, "HSE06_relaxations": 10}, "host_crystal": {"lattice": "relaxed in r²SCAN", "primitive_cell_Å": ["2.8335 -2.8335 0.0000", "-2.8335 0.0000 -2.8333", "2.8335 2.8335 0.0000"], "atoms_Å": ["Ga 0.0000 0.0000 0.0000", "As 1.4167 -1.4167 -1.4167"], "static_permittivity_in_r2SCAN_xx_yy_zz": [13.6, 13.6, 13.6], "supercells": {"small": {"atoms": 64, "nearest_image_Å": 11.3}, "main": {"atoms": 216, "nearest_image_Å": 17.0, "matrix": [[3, 6, 3], [3, 0, 3], [3, 0, -3]], "k_point": [0.23, -0.23, -0.25]}, "large": {"atoms": 440, "nearest_image_Å": 23.7}}}, "notes_on_the_results": {"notes_with_values_in_HSE06_unless_they_name_another_method": ["C_As–Cu_Ga(0) is at one k-point alone, with no change to the finer mesh.", "C_As–Cu_Ga(-1) has another spin within 0.1 eV, so its spin is undecided."]}, "run_times": ["search of many r²SCAN relaxations, four at a time, in the small cell, 13 runs (64 atoms): 758 to 2,785 s each on 16 vCPUs (AMD EPYC).", "r²SCAN relaxation, in the main cell: 72 s on 32 vCPUs (AMD EPYC).", "r²SCAN relaxation, in the main cell, 21 runs: 7 to 18 s each on one H100.", "HSE06 band edges, in the primitive cell (2 atoms): 15 s on 32 vCPUs (AMD EPYC).", "r²SCAN band edges, in the primitive cell, 2 runs (2 atoms): 6 to 25 s each on 32 vCPUs (AMD EPYC).", "HSE06 relaxation, in the main cell, 11 runs: 16 to 2,363 s each on one H100.", "r²SCAN single point, in the main cell on 2×2×2 k-points: 273 s on 32 vCPUs (AMD EPYC).", "r²SCAN single point, in the main cell on 2×2×2 k-points, 15 runs: 12 to 23 s each on one H100.", "r²SCAN single point, in the main cell, 6 runs: 5 to 9 s each on one H100.", "r²SCAN relaxation, in the large cell, 6 runs: 14 to 78 s each on one H100."]}